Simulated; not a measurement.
{"material": "amorphous Hf₀.₈Al₀.₂O₁.₉ on GaN", "family": "amorphous insulators on GaN and silicon carbide", "design": {"channel": "GaN", "host": "Hf", "guest": "Al", "share": 0.2, "nitrogen": 0}, "what": "one cell of amorphous Hf₀.₈Al₀.₂O₁.₉", "formula": "Al8Hf32O76", "method": "Quenched from the melt with the learned potential PET-MAD, which also gave the vibrations, and relaxed with its cell in r²SCAN (our DFT code). The gap with vibrations is from one snapshot, so its difference from the gap at rest is noisy. A gap is at Γ. It passes over one filled level for every 20 anions, and up to as many empty ones that are spread over fewer than ten atoms. The optical permittivity is from r²SCAN in VASP.", "check_against_measurements": {"summary": "Barriers for holes were compared with 18 photoemission values from three groups, mostly of simple oxides on GaN. A change of insulator within one group's values was 0.63 eV off, against 1.03 eV for predicting no change, but among the metal oxides alone it was hardly better than predicting no change. Barriers for electrons failed the same check (1.6 eV off, no better than no change), and oxynitrides, the interface's own dipole and the other properties are unchecked.", "properties": {"barrier for holes": {"bar": "missed, with an error in a change of 0.63 eV, where 0.5 was allowed and predicting no change gives 1.03", "least_change_taken_as_resolved": "0.65 eV"}}, "failed": {"barrier for electrons": "an error in a change of 1.63 eV, against a bar of 0.50 and 1.60 for predicting no change"}}, "known_limit": "Against 12 measured cases on GaN and SiC, ten of this method's conduction edges were within about 0.8 eV, as often high as low. MgO's was about 3 eV too low, and that of an oxide of Al and Ti 1.5 eV too high. So a change in the barrier for electrons between insulators was no better than predicting none.", "caveats": ["By our own rule, a cell is partly crystallised if its cations' strongest Bragg peak is over half a perfect crystal's. Glassy ones have 0.15 to 0.4 of it, and some lie between.", "The hybrid's gaps of these glasses can miss those of real films by about 2 eV either way. Silica's is 9.9 eV against a measured 8.9 (Afanas'ev and Stesmans, 2000), and MgO's barriers on GaN are 2.3 eV for holes and 0.1 for electrons, against a measured 1.2 and 2.8 (Supardan and colleagues, 2019)."], "quench_ps": 13.8, "partly_crystallised": false, "density_g_cm3": 7.706, "optical_permittivity_zz": 3.814, "gap_ev": {"r2scan": 4.572, "hse06": 5.661, "dielectric_dependent_pbe0": 6.54, "dielectric_dependent_pbe0_with_vibrations": 6.411}, "cations": {"Al": {"anions_around": 4.0, "median_bond_angstrom": 1.783}, "Hf": {"anions_around": 6.156, "median_bond_angstrom": 2.097}}, "largest_force_left_ev_angstrom": 0.04, "structure_from_learned_potential": {"lattice_angstrom": [[11.543, 0.0, 0.0], [0.0, 11.543, 0.0], [0.0, 0.0, 11.543]], "sites_fractional": [["O", 0.6176, 0.1752, 0.3747], ["O", 0.8374, 0.0589, 0.441], ["O", 0.9571, 0.6347, 0.5778], ["O", 0.2634, 0.3309, 0.5524], ["Hf", 0.3152, 0.4878, 0.4803], ["Hf", 0.1702, 0.937, 0.5216], ["Al", 0.6304, 0.6424, 0.9143], ["Hf", 0.8222, 0.2771, 0.1111], ["O", 0.2165, 0.5628, 0.0105], ["O", 0.9041, 0.4398, 0.1598], ["O", 0.9949, 0.9082, 0.4807], ["Hf", 0.5058, 0.8924, 0.9136], ["O", 0.8452, 0.4313, 0.6891], ["O", 0.12, 0.4702, 0.217], ["Al", 0.7673, 0.152, 0.3431], ["Hf", 0.8792, 0.9093, 0.3426], ["Al", 0.696, 0.6835, 0.4464], ["O", 0.0713, 0.3265, 0.7838], ["O", 0.3103, 0.3764, 0.8276], ["Hf", 0.0743, 0.1657, 0.7361], ["O", 0.6245, 0.8835, 0.1734], ["Hf", 0.2086, 0.9821, 0.9714], ["O", 0.47, 0.7915, 0.0525], ["Hf", 0.3226, 0.2375, 0.9463], ["O", 0.0267, 0.6685, 0.3362], ["O", 0.8015, 0.9329, 0.6958], ["Hf", 0.4874, 0.5772, 0.2799], ["O", 0.6484, 0.6669, 0.295], ["O", 0.3987, 0.5781, 0.1285], ["O", 0.4622, 0.9434, 0.3784], ["O", 0.2337, 0.8119, 0.4131], ["O", 0.3446, 0.4511, 0.3066], ["O", 0.6983, 0.6491, 0.0577], ["Hf", 0.3826, 0.6167, 0.7659], ["O", 0.7597, 0.584, 0.8636], ["O", 0.385, 0.4924, 0.6448], ["O", 0.7705, 0.1665, 0.7633], ["O", 0.2898, 0.8964, 0.1151], ["O", 0.4283, 0.1965, 0.8005], ["Hf", 0.5005, 0.0813, 0.4703], ["Hf", 0.6395, 0.8396, 0.6686], ["Hf", 0.3527, 0.0371, 0.7347], ["O", 0.4248, 0.7491, 0.2854], ["Hf", 0.782, 0.0846, 0.6026], ["O", 0.9397, 0.1876, 0.6273], ["O", 0.9819, 0.4405, 0.4302], ["O", 0.8108, 0.7896, 0.4479], ["O", 0.9788, 0.5253, 0.8849], ["Hf", 0.6698, 0.0461, 0.1102], ["O", 0.1799, 0.043, 0.3692], ["Hf", 0.2758, 0.4466, 0.1349], ["Hf", 0.5016, 0.2503, 0.2298], ["Hf", 0.8258, 0.0303, 0.8766], ["O", 0.9658, 0.6577, 0.0865], ["O", 0.1258, 0.8119, 0.9702], ["O", 0.5235, 0.3441, 0.5512], ["O", 0.199, 0.5974, 0.7754], ["O", 0.8111, 0.1268, 0.0179], ["Hf", 0.8529, 0.5352, 0.0098], ["Al", 0.0338, 0.5761, 0.4628], ["O", 0.4099, 0.7302, 0.6439], ["Hf", 0.975, 0.8399, 0.0752], ["O", 0.7881, 0.3785, 0.9836], ["Hf", 0.3999, 0.3174, 0.6726], ["O", 0.8574, 0.8859, 0.9688], ["O", 0.7435, 0.2561, 0.5552], ["O", 0.3832, 0.0173, 0.9267], ["O", 0.5059, 0.5705, 0.8734], ["Hf", 0.1155, 0.0981, 0.2015], ["O", 0.0571, 0.0022, 0.0643], ["O", 0.1725, 0.1021, 0.5992], ["O", 0.4388, 0.6072, 0.444], ["Hf", 0.926, 0.8018, 0.61], ["Hf", 0.4103, 0.7874, 0.4755], ["O", 0.193, 0.3445, 0.0106], ["O", 0.2395, 0.127, 0.0869], ["Al", 0.8335, 0.2882, 0.6805], ["O", 0.1102, 0.8169, 0.6323], ["O", 0.6122, 0.7741, 0.8338], ["O", 0.6428, 0.992, 0.9455], ["O", 0.8194, 0.2897, 0.3109], ["Hf", 0.147, 0.4536, 0.874], ["Al", 0.0582, 0.6061, 0.1941], ["Hf", 0.8772, 0.5854, 0.7392], ["Al", 0.1308, 0.7837, 0.3078], ["Hf", 0.9983, 0.3561, 0.2889], ["Hf", 0.1454, 0.7662, 0.7971], ["O", 0.6993, 0.5357, 0.4798], ["O", 0.8392, 0.8098, 0.2008], ["O", 0.6258, 0.0113, 0.5709], ["O", 0.9858, 0.0534, 0.827], ["Hf", 0.3022, 0.7174, 0.0535], ["O", 0.9703, 0.7439, 0.7785], ["O", 0.1448, 0.2564, 0.3212], ["Hf", 0.2418, 0.1915, 0.4472], ["O", 0.5015, 0.0731, 0.1667], ["O", 0.038, 0.8991, 0.2534], ["O", 0.3418, 0.9388, 0.5693], ["O", 0.4018, 0.3133, 0.0999], ["O", 0.181, 0.5774, 0.4909], ["Al", 0.7013, 0.7486, 0.1749], ["O", 0.3923, 0.1507, 0.5896], ["O", 0.7655, 0.7146, 0.6602], ["O", 0.2131, 0.1365, 0.8522], ["O", 0.4967, 0.9386, 0.7426], ["Hf", 0.4472, 0.9006, 0.2025], ["O", 0.9836, 0.2081, 0.1742], ["O", 0.3923, 0.1883, 0.3595], ["Hf", 0.6588, 0.3763, 0.4544], ["O", 0.329, 0.7517, 0.8815], ["O", 0.5696, 0.4042, 0.2984], ["O", 0.5893, 0.7777, 0.5124], ["O", 0.1763, 0.7071, 0.1853], ["O", 0.6571, 0.2249, 0.1476], ["O", 0.7915, 0.0408, 0.2388], ["O", 0.2187, 0.9308, 0.7927]]}, "structure_after_r2scan": {"lattice_angstrom": [[11.573, 0.029, 0.006], [0.029, 11.639, 0.123], [0.006, 0.123, 11.429]], "sites_fractional": [["O", 0.6147, 0.1706, 0.3782], ["O", 0.8442, 0.0642, 0.4396], ["O", 0.956, 0.6354, 0.5763], ["O", 0.2689, 0.3275, 0.5516], ["Hf", 0.313, 0.4875, 0.4815], ["Hf", 0.1718, 0.9378, 0.5216], ["Al", 0.6305, 0.645, 0.9131], ["Hf", 0.821, 0.2797, 0.1131], ["O", 0.2104, 0.5609, 0.0156], ["O", 0.9113, 0.4379, 0.157], ["O", 0.997, 0.9063, 0.479], ["Hf", 0.5177, 0.899, 0.9132], ["O", 0.8478, 0.4305, 0.6894], ["O", 0.1211, 0.4713, 0.2231], ["Al", 0.7636, 0.1529, 0.3427], ["Hf", 0.8779, 0.9119, 0.3435], ["Al", 0.6924, 0.687, 0.4497], ["O", 0.0711, 0.3256, 0.7866], ["O", 0.3093, 0.3763, 0.8299], ["Hf", 0.0791, 0.1685, 0.7362], ["O", 0.6222, 0.8843, 0.1561], ["Hf", 0.207, 0.9815, 0.9696], ["O", 0.4656, 0.7922, 0.0442], ["Hf", 0.3223, 0.2387, 0.95], ["O", 0.0229, 0.6655, 0.3357], ["O", 0.8102, 0.9362, 0.6958], ["Hf", 0.4875, 0.5762, 0.2787], ["O", 0.6445, 0.6741, 0.2967], ["O", 0.398, 0.5744, 0.1272], ["O", 0.4702, 0.9346, 0.3713], ["O", 0.2311, 0.8116, 0.4139], ["O", 0.3474, 0.4478, 0.3091], ["O", 0.697, 0.6514, 0.0587], ["Hf", 0.3741, 0.6128, 0.7633], ["O", 0.7587, 0.585, 0.8633], ["O", 0.3842, 0.4893, 0.6449], ["O", 0.7775, 0.1689, 0.7603], ["O", 0.2874, 0.8942, 0.1136], ["O", 0.4305, 0.196, 0.807], ["Hf", 0.4964, 0.0684, 0.4715], ["Hf", 0.6489, 0.8436, 0.6689], ["Hf", 0.3545, 0.0381, 0.7372], ["O", 0.4201, 0.7466, 0.2766], ["Hf", 0.7849, 0.0872, 0.6002], ["O", 0.947, 0.1881, 0.6236], ["O", 0.9774, 0.4361, 0.4318], ["O", 0.8031, 0.797, 0.4506], ["O", 0.9755, 0.5202, 0.8891], ["Hf", 0.6691, 0.0508, 0.1072], ["O", 0.1768, 0.0448, 0.3699], ["Hf", 0.275, 0.4439, 0.1383], ["Hf", 0.5034, 0.2489, 0.233], ["Hf", 0.8314, 0.0369, 0.8782], ["O", 0.9627, 0.6594, 0.0874], ["O", 0.1212, 0.8158, 0.9687], ["O", 0.5293, 0.3495, 0.5542], ["O", 0.1912, 0.5919, 0.7741], ["O", 0.8138, 0.1323, 0.0191], ["Hf", 0.8499, 0.5379, 0.0134], ["Al", 0.0288, 0.5709, 0.4625], ["O", 0.377, 0.7277, 0.6369], ["Hf", 0.9747, 0.8408, 0.0771], ["O", 0.7751, 0.3867, 0.9926], ["Hf", 0.4059, 0.3162, 0.6742], ["O", 0.857, 0.8908, 0.9706], ["O", 0.7494, 0.2581, 0.5511], ["O", 0.3842, 0.0086, 0.9258], ["O", 0.5062, 0.5795, 0.8667], ["Hf", 0.1149, 0.0974, 0.2009], ["O", 0.0569, 0.0026, 0.0664], ["O", 0.1791, 0.1001, 0.6013], ["O", 0.4356, 0.6069, 0.4416], ["Hf", 0.9287, 0.8011, 0.612], ["Hf", 0.407, 0.7844, 0.4706], ["O", 0.1917, 0.343, 0.016], ["O", 0.2399, 0.1251, 0.0858], ["Al", 0.8418, 0.2889, 0.6748], ["O", 0.1096, 0.8206, 0.635], ["O", 0.6213, 0.7797, 0.8358], ["O", 0.6474, 0.0055, 0.9377], ["O", 0.8164, 0.2901, 0.3083], ["Hf", 0.1439, 0.4523, 0.8772], ["Al", 0.0584, 0.6053, 0.1929], ["Hf", 0.8779, 0.5829, 0.7403], ["Al", 0.1265, 0.7802, 0.3108], ["Hf", 0.0005, 0.3543, 0.2902], ["Hf", 0.1469, 0.7641, 0.7985], ["O", 0.6996, 0.539, 0.4793], ["O", 0.8367, 0.8125, 0.2028], ["O", 0.6319, 0.0087, 0.5689], ["O", 0.9929, 0.0584, 0.8326], ["Hf", 0.3013, 0.7146, 0.0553], ["O", 0.9719, 0.738, 0.78], ["O", 0.1499, 0.2588, 0.3205], ["Hf", 0.2445, 0.1906, 0.4476], ["O", 0.5013, 0.0742, 0.1637], ["O", 0.0359, 0.8961, 0.2546], ["O", 0.3494, 0.948, 0.5559], ["O", 0.4016, 0.3118, 0.1024], ["O", 0.1759, 0.5712, 0.4894], ["Al", 0.701, 0.7521, 0.1732], ["O", 0.4016, 0.1516, 0.5937], ["O", 0.7689, 0.7167, 0.6619], ["O", 0.2185, 0.1351, 0.8513], ["O", 0.4968, 0.9345, 0.7398], ["Hf", 0.4463, 0.9, 0.1953], ["O", 0.9837, 0.2073, 0.1786], ["O", 0.3932, 0.1797, 0.3597], ["Hf", 0.6624, 0.3805, 0.4541], ["O", 0.3154, 0.7382, 0.8812], ["O", 0.5716, 0.4049, 0.2979], ["O", 0.5829, 0.7715, 0.5237], ["O", 0.1735, 0.7075, 0.1865], ["O", 0.6574, 0.225, 0.1503], ["O", 0.7832, 0.0391, 0.2419], ["O", 0.2223, 0.9295, 0.791]]}, "run_times": ["r²SCAN and HSE06 on the channel's crystal in our DFT code (4 atoms): 11 s on 16 vCPUs (Intel Xeon).", "melt, quench and vibrations of the glass with PET-MAD, 6 runs (116 atoms): 1,861 to 2,797 s each on 4 vCPUs (AMD EPYC).", "r²SCAN relaxation of the glass in our DFT code, 6 runs (116 atoms): 190 to 754 s each on 16 vCPUs (AMD EPYC, Intel Xeon).", "levels of the glass in our DFT code, once with HSE06 and twice with dielectric-dependent PBE0, 6 runs (116 atoms): 586 to 992 s each on 16 vCPUs (AMD EPYC, Intel Xeon).", "melt and quench of the insulator on the channel with PET-MAD, 10 runs (293 atoms): 662 to 1,706 s each on 16 vCPUs (AMD EPYC, Intel Xeon).", "r²SCAN relaxation of the stack in our DFT code, 10 runs (383 atoms): 480 to 2,943 s each on 16 vCPUs (AMD EPYC, Intel Xeon)."]}